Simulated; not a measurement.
{"formula": "AcPSe", "space_group": "I4mm", "property": "effective masses", "method": {"name": "r²SCAN+rVV10 without spin–orbit coupling or phonons, as the bare bands' conductivity masses, averaged over each edge's carriers at 300 K", "program": "The DFT code and BoltzTraP2 26.3.1"}, "notes": ["A carrier's mass is the harmonic mean over directions.", "The distance to the next band is the least at one k-point, among the states within 0.1 eV of the edge.", "Values are capped at 50 mₑ. A heavier mass is only rough, and the interpolation's noise can make it far too light.", "Coordinates of k are in the reciprocal axes of the conventional cell."], "caution": "Some of these results are doubtful; see the notes after them.", "structure": {"cell": {"a": 6.053, "c": 17.831}, "sites": [["Ac", "2a", 0, 0, 0], ["Ac", "2a", 0, 0, 0.474], ["Ac", "4b", 0, 0.5, 0.2102], ["P", "8c", 0.187, 0.187, 0.8493], ["Se", "2a", 0, 0, 0.1756], ["Se", "2a", 0, 0, 0.6558], ["Se", "4b", 0, 0.5, 0.0314]], "relaxed_in": "r²SCAN+rVV10", "starting_structure": "a guess, made by putting other elements into another crystal's structure, and relaxing or resizing it with learned potentials"}, "values": {"electron_mass_mₑ": 0.62, "electron_masses_by_direction_mₑ": {"in the ab plane": 0.42, "along c": 10}, "electron_density_of_states_mass_mₑ": 4.0, "effective_density_of_conduction_states_at_300_K_per_cm3": 2e+20, "conduction_bottom_at": "near k = (0.51, 0, 0.04)", "distance_to_the_next_conduction_band_eV": 0.15, "hole_mass_mₑ": 2.4, "hole_masses_by_direction_mₑ": {"in the ab plane": 1.6, "along c": "over 50"}, "hole_density_of_states_mass_mₑ": 3.6, "effective_density_of_valence_states_at_300_K_per_cm3": 1.7e+20, "valence_top_at": "zone-boundary point k = (0.5, 0.5, 0)", "distance_to_the_next_valence_band_eV": 1.08}, "ground_state": {"method": "r²SCAN+rVV10", "program": "dft", "energy_above_hull_meV_per_atom": 10, "magnetic_order": "none"}, "notes_on_the_results": {"notes": ["Holes, whose edge lies at the zone-boundary point k = (0.5, 0.5, 0): 1.58 mₑ in the ab plane and 170 along c, with a harmonic mean of 2.35. Their density-of-states mass, with all bands and valleys, is 3.62 mₑ. At the edge's own wavevector, the next band lies 1.35 eV lower. Among the states within 0.1 eV of the edge, that vertical distance falls to about 1.08 eV.", "HSE06 puts the valence top at zone-boundary point k = (0.5, 0.5, 0.5), so the holes' masses may differ from these.", "The gap of these bands, 0.15 eV, is well under HSE06's with spin–orbit coupling, 0.62, so their edges may be other states than the real ones, or have other shapes.", "The remaining notes are on the crystal's structure and ground state.", "The crystal lies 10 meV per atom above another structure of this formula, one from Alexandria in space group Pnma.", "In r²SCAN+rVV10, a gap as narrow as this crystal's is often half the real one, or less."], "on_the_method": {"known_error": "These bands' gap is far from HSE06's, which our tests don't cover, and a light band's mass can then be off by a factor of two or more."}}, "run_times": {"this_property": ["r²SCAN+rVV10 single point with band energies, 2 runs (12 atoms, 75 k-points): 64 s (bands at 2 k-points) and 72 s (bands at 20 k-points) on 4 vCPUs (Intel Xeon).", "r²SCAN+rVV10 single point with band energies, 5 runs (12 atoms, 75 k-points): from 38 s (bands at 119 k-points) to 2.0 min (bands at 320 k-points) on 16 vCPUs, summing to 6.3 min.", "BoltzTraP2, band interpolation and Boltzmann transport (12 atoms, 3 bands, 611 irreducible k-points): 8 s on 4 vCPUs (AMD EPYC).", "Together these used 1.8 vCPU-hours."]}}